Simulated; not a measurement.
{"material": "amorphous SiO₂/largely crystalline HfO₂ with an oxide layer of 50% Dy and 50% P", "family": "dipole layers between amorphous silica and largely crystalline hafnia", "design": {"dopant": "Dy", "codopant": "P", "share": 50}, "added_cations_1e14_per_cm2": {"Dy": 3.63, "P": 3.63}, "method": "Learned potentials made this structure. NEP89 quenched the two films, and PET-MAD relaxed them, and then, with every mass set to 25 u, melted the middle of the stack at 5000 K, held it at 3200 K for 4.5 ps, cooled it to 1400 K in 9 ps and then to 100 K, and relaxed it. r²SCAN in our DFT code at 500 eV (PAW, Γ point, dipole correction) then relaxed it for up to 12 steps, towards 0.12 eV/Å. Atoms tagged 0 stayed where the potentials put them, and those tagged 2 moved as one body. The undoped stacks' and crystalline oxides' values were calculated beforehand in our DFT code, with the same PAW files. A threshold shift is the vacuum step of a blank, which is the same stack with a layer of HfO₂, less this stack's. The learned potential is poor for open 4f shells, so it melted Y in place of Dy, and only the DFT relaxation tells the two apart. There Dy is trivalent, with its 4f electrons held in the core, so their levels are left out of the gap. In trials with P alone, no chain of bonds joined the silica to the hafnia in 3 of 16 cells. The shift of such a cell is that of two separate faces with the oxide between them, and not of a bonded gate stack.", "check_against_measurements": "This method missed its check: for six elements, differences between mean shifts were 0.32 V off, where 0.25 was allowed and predicting no change gives 0.44. That supports a large change's direction, and not its size. The other quantities are unchecked. Measured with Dy alone, in other stacks: about −0.25 V from a 1 nm cap, of which an unknown share reached the interface (Van Elshocht et al., Journal of Vacuum Science and Technology B 27, 209, 2009). No measured shift was compared for P.", "limits": "There is no silicon channel, gate metal or fixed charge, and the layer was put at the interface by hand. The potentials have no explicit long-range electrostatics. PET-MAD's energies favour large dipoles more than r²SCAN's do, so it probably exaggerates differences between layers. The slab's free faces can set its gap. The melt's height is fixed by an assumed volume for each oxide, which the added thickness mostly repeats.", "note": "This is one small glass. Its step scatters from glass to glass by 0.6 to 1.2 V, depending on the layer, so only the mean of many is a prediction. A state's shares are as our DFT code divides it among the atoms, and another division would give other shares.", "caution": "Some of these results are doubtful; see the notes after them.", "zero_of_the_shifts": "The blank only adds HfO₂ to HfO₂, which should shift nothing, yet its vacuum step lies 0.26 ± 0.05 V from that of the stack with no layer, for an unknown cause. So the zero of these shifts is unsure by about that much, and those from the blank were mostly more negative than the measured ones. This layer's mean shift is negative from the blank and positive from the stack with no layer, so the calculation doesn't show which way it moves a threshold.", "threshold_shift_of_all_cells_V": {"mean": -0.204, "standard_error": 0.08, "cells": 128, "mean_from_the_stack_with_no_layer": 0.061}, "r2SCAN": {"vacuum_step_hafnia_less_silica_eV": -2.618, "slab_gap_eV": 3.157, "highest_filled_state_shares": {"O": 0.95, "Si": 0.04, "Hf": 0.0, "Dy": 0.01, "P": 0.0}, "lowest_empty_state_shares": {"O": 0.39, "Si": 0.0, "Hf": 0.6, "Dy": 0.0, "P": 0.0}, "threshold_shift_V": 1.235, "largest_force_left_eV_per_angstrom": 0.106, "dopants": {"Dy": {"effective_coordination_number": 4.8, "oxygen_bond_angstrom": 2.228, "share_of_its_oxygens_on_Si": 0.4, "share_of_its_oxygens_on_Hf": 0.45}, "P": {"effective_coordination_number": 3.86, "oxygen_bond_angstrom": 1.538, "share_of_its_oxygens_on_Si": 0.19, "share_of_its_oxygens_on_Hf": 0.56}}, "Si_O_Si_bridges": 42, "oxygens_on_one_Si": 12, "O_O_bonds": 0}, "structure_from_the_learned_potentials": {"cell_angstrom": [10.5, 10.5, 30.0], "elements": "O O O O O O O O Si O Si O O O Si O Si O O Si O Si O O Si Si Si O O O Si O O O Si O Si O O O Si O O O O O O O O Si Si Si Si O Si O O O O Si O O Si O Si O Si O O O Si Si Hf O O Hf Hf O O O O Hf O O O O O Hf O Hf O O O O Hf O O Hf O Hf O Hf O O O O O O Hf O O O O Hf Hf Hf O Hf O O Hf O O O Hf O Hf O O O Hf Hf O O Hf O Hf O O O Hf O Hf O O O O O O Dy Dy O O P O O O P P O O P O Dy O O Dy O", "tags": "001010101101101100101000000111100101010101101000101000101111001110101011212122221212212111121121211212122211222212112122112122122122112111121211111111111111111111111111", "positions_angstrom": [[5.346, 7.885, 5.624], [6.791, 5.822, 6.025], [9.248, 3.782, 13.66], [0.037, 2.566, 6.84], [5.516, 5.786, 12.117], [3.437, 4.273, 8.259], [0.429, 5.13, 12.11], [1.665, 0.792, 5.872], [3.874, 9.666, 13.512], [6.756, 0.199, 10.598], [1.586, 2.216, 6.634], [7.313, 4.978, 10.12], [4.465, 8.127, 13.292], [2.336, 8.826, 7.37], [8.066, 0.23, 9.546], [1.821, 3.716, 10.045], [7.77, 0.373, 6.473], [4.191, 5.452, 6.0], [9.95, 4.8, 9.766], [1.474, 7.513, 7.847], [4.537, 10.489, 12.341], [8.383, 5.905, 6.294], [7.542, 0.557, 8.068], [5.347, 9.317, 7.82], [9.937, 8.491, 6.084], [5.214, 8.133, 8.935], [2.143, 9.734, 6.009], [3.583, 5.921, 14.001], [2.246, 9.726, 13.6], [3.827, 8.388, 9.74], [9.804, 1.366, 11.537], [5.153, 6.782, 8.02], [8.458, 3.424, 8.159], [0.015, 2.779, 11.509], [2.932, 2.97, 9.074], [1.67, 8.763, 11.325], [5.375, 6.476, 6.423], [8.529, 1.499, 12.53], [8.534, 5.994, 7.919], [10.248, 5.939, 14.394], [9.028, 3.075, 6.662], [6.958, 3.583, 12.273], [8.123, 6.039, 12.464], [8.937, 9.77, 6.174], [3.14, 6.594, 11.52], [9.098, 7.178, 5.548], [3.725, 9.862, 5.568], [1.899, 6.135, 7.067], [8.523, 9.23, 9.999], [8.52, 4.809, 9.03], [7.212, 9.055, 11.025], [2.922, 4.879, 6.828], [5.168, 9.394, 6.192], [10.449, 7.977, 7.539], [7.983, 2.797, 13.347], [0.84, 8.941, 5.305], [6.284, 8.051, 10.129], [9.237, 1.222, 10.01], [0.349, 0.293, 12.039], [0.474, 4.12, 10.791], [6.382, 10.398, 5.759], [2.355, 1.893, 8.02], [2.571, 7.741, 10.519], [4.07, 2.343, 9.987], [3.425, 6.504, 15.604], [8.192, 1.866, 5.965], [0.95, 9.403, 12.641], [2.261, 3.598, 6.036], [1.622, 7.104, 9.386], [8.988, 4.465, 5.81], [4.275, 6.661, 12.661], [7.023, 5.192, 11.742], [4.077, 2.395, 24.27], [4.767, 9.745, 20.006], [2.788, 4.148, 24.64], [5.597, 7.923, 19.252], [1.411, 4.147, 23.17], [0.289, 9.397, 22.873], [8.069, 5.89, 22.679], [8.063, 9.392, 22.679], [4.165, 2.483, 13.45], [4.073, 9.395, 24.27], [6.38, 6.049, 19.316], [5.542, 5.896, 22.872], [5.227, 7.645, 24.691], [7.163, 4.138, 20.962], [2.815, 9.395, 22.687], [8.023, 6.133, 20.527], [2.456, 5.303, 16.059], [2.179, 3.881, 17.483], [1.982, 2.353, 18.842], [8.033, 7.644, 24.631], [6.976, 0.61, 20.984], [3.84, 7.339, 19.85], [1.41, 7.648, 23.172], [9.517, 0.563, 20.448], [2.782, 0.645, 24.641], [5.819, 0.703, 18.914], [4.245, 4.381, 20.966], [4.079, 5.895, 24.268], [7.038, 2.409, 19.036], [6.662, 4.147, 23.165], [0.041, 3.772, 17.438], [10.474, 7.648, 24.695], [5.229, 4.146, 24.692], [2.785, 7.648, 24.643], [2.993, 2.709, 16.067], [1.948, 0.613, 20.908], [9.322, 9.395, 24.262], [2.819, 5.899, 22.686], [0.291, 2.397, 22.874], [5.538, 9.397, 22.875], [4.705, 2.159, 19.796], [9.324, 2.396, 24.263], [8.238, 2.261, 20.587], [3.577, 9.595, 16.869], [5.225, 0.646, 24.694], [3.141, 3.793, 14.416], [8.032, 0.648, 24.628], [10.472, 0.646, 24.692], [2.833, 9.198, 20.466], [5.1, 8.672, 17.521], [8.035, 4.148, 24.64], [6.82, 7.848, 21.016], [6.655, 0.647, 23.162], [8.066, 2.404, 22.679], [8.406, 9.39, 20.658], [0.294, 5.898, 22.879], [10.476, 4.145, 24.694], [4.472, 0.855, 17.456], [1.408, 0.647, 23.17], [9.323, 5.894, 24.265], [2.896, 7.959, 15.882], [9.307, 7.677, 20.459], [6.658, 7.647, 23.162], [1.709, 7.606, 21.059], [5.584, 4.063, 19.391], [3.563, 4.661, 18.691], [1.027, 5.221, 19.057], [2.817, 2.393, 22.688], [2.685, 5.713, 20.472], [5.539, 2.397, 22.874], [2.944, 2.565, 20.619], [1.666, 4.063, 21.144], [10.32, 8.581, 13.368], [9.916, 3.214, 19.784], [4.887, 6.283, 16.321], [7.395, 9.39, 18.782], [5.142, 4.115, 15.154], [8.572, 7.514, 13.999], [0.595, 0.726, 18.92], [9.412, 10.44, 17.686], [8.058, 8.803, 16.263], [10.217, 4.401, 18.8], [7.152, 2.231, 14.559], [4.309, 10.245, 15.014], [7.405, 8.755, 12.541], [10.495, 4.722, 13.582], [5.928, 5.098, 16.068], [2.206, 9.668, 18.541], [7.161, 5.681, 15.484], [8.042, 9.895, 17.269], [1.174, 3.836, 14.031], [5.244, 1.788, 11.611], [6.049, 4.27, 17.372], [6.996, 0.515, 17.05], [5.32, 1.756, 15.502], [9.012, 5.324, 18.919]]}, "structure_after_r2SCAN": {"cell_angstrom": [10.5, 10.5, 30.0], "elements": "O O O O O O O O Si O Si O O O Si O Si O O Si O Si O O Si Si Si O O O Si O O O Si O Si O O O Si O O O O O O O O Si Si Si Si O Si O O O O Si O O Si O Si O Si O O O Si Si Hf O O Hf Hf O O O O Hf O O O O O Hf O Hf O O O O Hf O O Hf O Hf O Hf O O O O O O Hf O O O O Hf Hf Hf O Hf O O Hf O O O Hf O Hf O O O Hf Hf O O Hf O Hf O O O Hf O Hf O O O O O O Dy Dy O O P O O O P P O O P O Dy O O Dy O", "tags": "001010101101101100101000000111100101010101101000101000101111001110101011212122221212212111121121211212122211222212112122112122122122112111121211111111111111111111111111", "positions_angstrom": [[5.346, 7.885, 5.624], [6.791, 5.822, 6.025], [9.456, 3.6, 13.638], [0.037, 2.566, 6.84], [5.662, 5.655, 12.113], [3.437, 4.273, 8.259], [0.531, 5.025, 12.094], [1.665, 0.792, 5.872], [4.045, 9.577, 13.379], [6.914, 0.077, 10.588], [1.586, 2.216, 6.634], [7.322, 4.927, 10.112], [4.592, 8.03, 13.162], [2.336, 8.826, 7.37], [8.164, 0.078, 9.47], [1.856, 3.719, 10.052], [7.77, 0.373, 6.473], [4.191, 5.452, 6.0], [9.954, 4.814, 9.767], [1.474, 7.513, 7.847], [4.63, 10.378, 12.158], [8.383, 5.905, 6.294], [7.542, 0.557, 8.068], [5.347, 9.317, 7.82], [9.937, 8.491, 6.084], [5.214, 8.133, 8.935], [2.143, 9.734, 6.009], [3.73, 5.815, 13.884], [2.436, 9.7, 13.617], [3.82, 8.415, 9.708], [9.94, 1.223, 11.452], [5.153, 6.782, 8.02], [8.458, 3.424, 8.159], [-0.003, 2.704, 11.364], [2.932, 2.97, 9.074], [1.79, 8.612, 11.428], [5.375, 6.476, 6.423], [8.665, 1.339, 12.445], [8.534, 5.994, 7.919], [10.434, 5.772, 14.4], [9.028, 3.075, 6.662], [7.138, 3.446, 12.23], [8.293, 5.867, 12.452], [8.937, 9.77, 6.174], [3.308, 6.47, 11.379], [9.098, 7.178, 5.548], [3.725, 9.862, 5.568], [1.899, 6.135, 7.067], [8.532, 9.028, 9.815], [8.52, 4.809, 9.03], [7.316, 8.911, 10.961], [2.922, 4.879, 6.828], [5.168, 9.394, 6.192], [10.449, 7.977, 7.539], [8.177, 2.65, 13.275], [0.84, 8.941, 5.305], [6.249, 7.984, 10.156], [9.421, 0.956, 9.93], [0.546, 0.246, 12.036], [0.48, 4.081, 10.743], [6.382, 10.398, 5.759], [2.355, 1.893, 8.02], [2.637, 7.666, 10.493], [4.085, 2.328, 9.966], [3.677, 6.329, 15.497], [8.192, 1.866, 5.965], [1.115, 9.359, 12.694], [2.261, 3.598, 6.036], [1.622, 7.098, 9.388], [8.988, 4.465, 5.81], [4.412, 6.563, 12.541], [7.156, 5.066, 11.745], [4.695, 2.135, 24.075], [5.351, 9.483, 19.805], [3.406, 3.888, 24.445], [6.16, 7.66, 19.011], [2.03, 3.887, 22.975], [0.907, 9.138, 22.679], [8.687, 5.631, 22.485], [8.682, 9.132, 22.484], [4.381, 2.33, 13.299], [4.692, 9.135, 24.076], [6.932, 5.776, 19.085], [6.16, 5.636, 22.678], [5.846, 7.386, 24.496], [7.726, 3.887, 20.782], [3.433, 9.136, 22.493], [8.562, 5.876, 20.33], [2.732, 5.122, 15.97], [2.64, 3.653, 17.352], [2.51, 2.079, 18.667], [8.651, 7.384, 24.437], [7.549, 0.352, 20.781], [4.417, 7.086, 19.663], [2.029, 7.388, 22.977], [10.075, 0.311, 20.261], [3.401, 0.386, 24.447], [6.38, 0.456, 18.698], [4.826, 4.132, 20.764], [4.697, 5.635, 24.073], [7.588, 2.191, 18.832], [7.281, 3.887, 22.97], [0.528, 3.497, 17.295], [11.092, 7.388, 24.5], [5.848, 3.886, 24.498], [3.403, 7.388, 24.449], [3.376, 2.543, 15.874], [2.525, 0.355, 20.739], [9.94, 9.135, 24.068], [3.437, 5.639, 22.492], [0.91, 2.138, 22.679], [6.156, 9.138, 22.68], [5.264, 1.907, 19.602], [9.942, 2.137, 24.069], [8.779, 2.017, 20.386], [4.075, 9.382, 16.711], [5.843, 0.387, 24.5], [3.372, 3.664, 14.223], [8.65, 0.388, 24.433], [11.09, 0.387, 24.497], [3.437, 8.937, 20.28], [5.624, 8.458, 17.31], [8.653, 3.889, 24.446], [7.377, 7.579, 20.815], [7.273, 0.388, 22.968], [8.684, 2.145, 22.485], [8.972, 9.126, 20.454], [0.913, 5.639, 22.684], [11.095, 3.885, 24.499], [4.988, 0.647, 17.292], [2.027, 0.387, 22.975], [9.942, 5.635, 24.071], [3.214, 7.796, 15.82], [9.862, 7.408, 20.288], [7.276, 7.387, 22.967], [2.298, 7.351, 20.874], [6.116, 3.816, 19.174], [4.047, 4.417, 18.542], [1.52, 4.987, 18.897], [3.435, 2.134, 22.493], [3.253, 5.468, 20.278], [6.158, 2.138, 22.68], [3.508, 2.306, 20.415], [2.25, 3.809, 20.952], [10.501, 8.559, 13.463], [10.442, 3.007, 19.655], [5.148, 6.07, 16.195], [7.938, 9.057, 18.606], [5.411, 4.022, 14.869], [8.794, 7.375, 13.954], [1.15, 0.43, 18.748], [9.978, 10.067, 17.536], [8.544, 8.507, 16.1], [10.721, 4.164, 18.638], [7.411, 2.108, 14.536], [4.625, 10.105, 14.852], [7.614, 8.585, 12.455], [10.671, 4.572, 13.56], [6.199, 4.915, 15.857], [2.759, 9.429, 18.4], [7.434, 5.558, 15.359], [8.586, 9.589, 17.116], [1.389, 3.694, 13.937], [5.387, 1.666, 11.433], [6.324, 3.978, 17.097], [7.586, 0.24, 16.934], [5.53, 1.67, 15.324], [9.515, 5.08, 18.709]]}, "notes_on_the_results": {"known_limit": "Where our DFT code holds a lanthanide's 4f shell in the core, it uses pslibrary's PAW files with an added f projector. That projector was set by agreement with VASP, so a repeat in VASP isn't wholly independent. "}, "run_times": ["melt and quench of 2 cells with the learned potential PET-MAD, 64 runs (168 atoms): 2,572 to 6,268 s each on 4 vCPUs (AMD EPYC, Intel Xeon).", "r²SCAN relaxation in our DFT code, 128 runs (168 atoms): 143 to 1,090 s each on 16 vCPUs (AMD EPYC, Intel Xeon).", "HSE06 single point in our DFT code, 4 runs (168 atoms): 658 to 1,428 s each on 16 vCPUs (AMD EPYC, Intel Xeon)."]}